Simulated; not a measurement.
{"formula": "C6H8N4S", "space_group": "C2/c", "property": "Bader charges", "method": {"name": "r²SCAN+rVV10, with Bader's analysis of the density", "program": "our DFT code", "known_error": "In our tests on over 100 crystals, our DFT code's and VASP's mean charges of an element differed by 0.01 e in the median, and by about 0.3 e at most, in perchlorates, where our DFT code's match a calculation with all the electrons."}, "notes": ["Sites are numbered by element in the order of the structure's list, and are given only where an element's atoms differ by 0.05 e or more.", "A Bader charge is not an oxidation state: in a salt it's usually smaller, and in an alloy it also counts how the atoms share the space.", "Our own script averages the atoms' charges, and gives any maximum of the density on a bond between two like atoms of a non-metal or metalloid to those atoms.", "The remaining notes are on the crystal's structure and ground state.", "In a crystal of molecules, the gap in r²SCAN+rVV10 was typically 35 to 45% narrower than by G₀W₀ in our tests."], "structure": {"cell": {"a": 15.159, "b": 10.052, "c": 11.026, "beta": 122.38}, "sites": [["C", "8f", 0.0952, 0.1331, 0.0145], ["C", "8f", 0.1118, 0.0158, 0.9644], ["C", "8f", 0.1235, 0.2599, 0.866], ["C", "8f", 0.1268, 0.4922, 0.3618], ["C", "8f", 0.1379, 0.0237, 0.8611], ["C", "8f", 0.1444, 0.1467, 0.8111], ["H", "8f", 0.0469, 0.3154, 0.4708], ["H", "8f", 0.0768, 0.1325, 0.0971], ["H", "8f", 0.107, 0.0788, 0.507], ["H", "8f", 0.1095, 0.4334, 0.0204], ["H", "8f", 0.1353, 0.3819, 0.7254], ["H", "8f", 0.1543, 0.0663, 0.3226], ["H", "8f", 0.1719, 0.3017, 0.5325], ["H", "8f", 0.1688, 0.1569, 0.7354], ["N", "8f", 0.0999, 0.2533, 0.9663], ["N", "8f", 0.1144, 0.4819, 0.4725], ["N", "8f", 0.1179, 0.3598, 0.5363], ["N", "8f", 0.1289, 0.3834, 0.8139], ["S", "8f", 0.1441, 0.3592, 0.2826]], "relaxed_in": "r²SCAN+rVV10", "starting_structure": "a measured one from the Crystallography Open Database"}, "values": {"mean_charges_e": {"C": 0.39, "H": 0.26, "N": -1.08, "S": -0.11}, "charges_of_unlike_sites_e": {"C1": 0.54, "C2": -0.02, "C3": 1.02, "C4": 0.82, "C5": -0.02, "C6": -0.01, "H1": 0.4, "H2": 0.05, "H3": 0.05, "H4": 0.52, "H5": 0.51, "H6": 0.07, "H7": 0.41, "H8": 0.08, "N1": -1.32, "N2": -0.93, "N3": -0.72, "N4": -1.34}, "mean_basin_volumes_Å3": {"C": 9.3, "H": 4.7, "N": 13.2, "S": 30.8}}, "ground_state": {"method": "r²SCAN+rVV10", "program": "our DFT code", "energy_above_hull_meV_per_atom": 194, "magnetic_order": "none"}, "notes_on_the_results": {"notes": ["The remaining notes are on the crystal's structure and ground state.", "Its volume ends 6% smaller than in the measured structure from which it began. The calculation leaves out thermal and zero-point expansion."]}, "run_times": {"this_property": ["Our DFT code, r²SCAN+rVV10 single point with Bader charges (76 atoms, 60 k-points): 47 s on 16 vCPUs (Intel Xeon)."]}}